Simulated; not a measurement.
{"series": "A molecule breaks one of a surface atom's bonds (the etchant: HF; the proton's relay: none; the surface: Si(110), with one H on each top Si atom; the site: 1; the atom's end groups at first: F; the kind of bond: one to the solid; the earlier steps' gas: HF)", "what_changes": "the number of earlier steps on that atom, and where an atom has unlike bonds the one that breaks", "about": "These values are gathered from the members' own records, and the series may have further members that aren't given here. A pair of members is compared in the methods that have both. The methods disagree on it if two put it in opposite orders, each by more than any stated margin, and it's otherwise too close to tell if one is within that margin. Signs are counted likewise. A percentage is null where the mean size is within the margin. Agreement between methods doesn't show that they're right.", "quantities": [{"quantity": "the barrier from the lowest earlier minimum on the surface to the saddle, in eV", "methods_and_checks": ["Plane-wave PAW DFT on slabs in VASP 6.6.1, with no zero-point terms. A learned potential proposed the structures, r²SCAN+rVV10 converged them, and any other method is a single point on those. Where 17 saddles from the same search were set against experiments, mostly for small molecules on silicon and metals, r²SCAN+rVV10's energy from the gas was off by 0.38 eV on average (70% of their mean size), and too low in 16. Against seven measured activation energies of eliminations from silanes, halodisilanes and germanes in the gas, r²SCAN+rVV10 with zero-point terms was off by 0.18 eV on average (8%), and missed our mark on the changes between like reactions (0.28 eV off, or about 100% of their mean size). On those molecules ωB97M-V (7%) and CCSD(T) (5%) met our marks. The highest step of one atom's removal didn't predict the measured activation energies of eight whole etches of Si and SiO₂, and missed our mark. Three of those, all by halogens or their atoms, had a stage for which no path to a stable product was found, and the other five were off by 0.8 eV on average (about 80%). These checks, and any counts of repeated searches, are from calculations in our DFT code, another code. The quickest 26 of 28 steps that were searched afresh in both codes had the same sort of outcome, though in one a search found only a part of the path. Their r²SCAN+rVV10 barriers and other energies differed by a mean 0.018 eV (under 2%), and by at most 0.05 eV but for two reaction energies (0.13 and 0.28 eV), whose searches probably found different products. The other 2 weren't compared. RPBE has no dispersion term, so can put a state that dispersion binds, as it does a large adsorbed molecule, far too high. The methods' agreement is therefore also counted without it. A value “on a cluster” is a hybrid's on the slab, corrected to the named method on a cluster that is cut from it, and so isn't independent of that hybrid's."], "members": [{"member": "0, (*Si)(*SiH)₂SiF, bond to *Si (a back bond)", "r²SCAN+rVV10": 1.75, "CCSD(T) on a cluster": 2.05, "HSE06-D3(BJ)": 1.87, "rev-vdW-DF2": 1.69, "RPBE": 1.87, "ωB97M-V on a cluster": 1.89}, {"member": "0, (*Si)(*SiH)₂SiF, bond to *SiH (a chain bond)", "r²SCAN+rVV10": 1.81, "CCSD(T) on a cluster": 2.21, "HSE06-D3(BJ)": 2.03, "rev-vdW-DF2": 1.75, "RPBE": 1.94, "ωB97M-V on a cluster": 2.07}, {"member": "1, (*Si)(*SiH)SiF₂, bond to *Si (a back bond)", "note": "Its own record lists a doubt. Earlier steps pressed their atoms into a tight place, and the value includes the relief of any strain there.", "r²SCAN+rVV10": 1.23, "CCSD(T) on a cluster": 1.56, "HSE06-D3(BJ)": 1.38, "rev-vdW-DF2": 1.23, "RPBE": 1.38, "ωB97M-V on a cluster": 1.43}, {"member": "1, (*Si)(*SiH)SiF₂, bond to *SiH (a chain bond)", "note": "Earlier steps pressed their atoms into a tight place, and the value includes the relief of any strain there.", "r²SCAN+rVV10": 1.17, "CCSD(T) on a cluster": 1.6, "HSE06-D3(BJ)": 1.41, "rev-vdW-DF2": 1.19, "RPBE": 1.41, "ωB97M-V on a cluster": 1.47}, {"member": "2, (*Si)SiF₃, bond to *Si (a back bond)", "note": "Earlier steps left its group in a pit, and the value includes the relief of any strain there.", "r²SCAN+rVV10": 1.54, "CCSD(T) on a cluster": 1.91, "HSE06-D3(BJ)": 1.74, "rev-vdW-DF2": 1.56, "RPBE": 1.81, "ωB97M-V on a cluster": 1.78}], "agreement": {"margin": 0.03, "all methods but CCSD(T) on a cluster and RPBE and ωB97M-V on a cluster": {"on_each_member's_sign": {"agree": 5, "disagree": 0}, "on_each_pair's_order": {"agree": 9, "disagree": 0, "too_close_to_tell": 1}}, "all methods": {"on_each_member's_sign": {"agree": 5, "disagree": 0}, "on_each_pair's_order": {"agree": 9, "disagree": 1}}, "HSE06-D3(BJ) against r²SCAN+rVV10": {"on_each_member's_sign": {"agree": 5, "disagree": 0}, "on_each_pair's_order": {"agree": 9, "disagree": 0, "too_close_to_tell": 1}, "mean_difference": 0.186, "mean_absolute_difference_as_percent_of_the_mean_size": 12.4, "mean_absolute_difference_in_changes_between_members_as_percent_of_their_mean_size": 17.2}, "rev-vdW-DF2 against r²SCAN+rVV10": {"on_each_member's_sign": {"agree": 5, "disagree": 0}, "on_each_pair's_order": {"agree": 10, "disagree": 0}, "mean_difference": -0.016, "mean_absolute_difference_as_percent_of_the_mean_size": 2.1, "mean_absolute_difference_in_changes_between_members_as_percent_of_their_mean_size": 13.3}, "CCSD(T) on a cluster against r²SCAN+rVV10": {"on_each_member's_sign": {"agree": 5, "disagree": 0}, "on_each_pair's_order": {"agree": 9, "disagree": 1}, "mean_difference": 0.366, "mean_absolute_difference_as_percent_of_the_mean_size": 24.4, "mean_absolute_difference_in_changes_between_members_as_percent_of_their_mean_size": 18.3}, "RPBE against r²SCAN+rVV10": {"on_each_member's_sign": {"agree": 5, "disagree": 0}, "on_each_pair's_order": {"agree": 9, "disagree": 0, "too_close_to_tell": 1}, "mean_difference": 0.182, "mean_absolute_difference_as_percent_of_the_mean_size": 12.1, "mean_absolute_difference_in_changes_between_members_as_percent_of_their_mean_size": 22.8}, "ωB97M-V on a cluster against r²SCAN+rVV10": {"on_each_member's_sign": {"agree": 5, "disagree": 0}, "on_each_pair's_order": {"agree": 9, "disagree": 1}, "mean_difference": 0.228, "mean_absolute_difference_as_percent_of_the_mean_size": 15.2, "mean_absolute_difference_in_changes_between_members_as_percent_of_their_mean_size": 21.1}}}, {"quantity": "the largest rise on the whole way from the reactants to the products, any desorption included, in eV", "methods_and_checks": ["Plane-wave PAW DFT on slabs in VASP 6.6.1, with no zero-point terms. A learned potential proposed the structures, r²SCAN+rVV10 converged them, and any other method is a single point on those. Where 17 saddles from the same search were set against experiments, mostly for small molecules on silicon and metals, r²SCAN+rVV10's energy from the gas was off by 0.38 eV on average (70% of their mean size), and too low in 16. Against seven measured activation energies of eliminations from silanes, halodisilanes and germanes in the gas, r²SCAN+rVV10 with zero-point terms was off by 0.18 eV on average (8%), and missed our mark on the changes between like reactions (0.28 eV off, or about 100% of their mean size). On those molecules ωB97M-V (7%) and CCSD(T) (5%) met our marks. The highest step of one atom's removal didn't predict the measured activation energies of eight whole etches of Si and SiO₂, and missed our mark. Three of those, all by halogens or their atoms, had a stage for which no path to a stable product was found, and the other five were off by 0.8 eV on average (about 80%). These checks, and any counts of repeated searches, are from calculations in our DFT code, another code. The quickest 26 of 28 steps that were searched afresh in both codes had the same sort of outcome, though in one a search found only a part of the path. Their r²SCAN+rVV10 barriers and other energies differed by a mean 0.018 eV (under 2%), and by at most 0.05 eV but for two reaction energies (0.13 and 0.28 eV), whose searches probably found different products. The other 2 weren't compared. RPBE has no dispersion term, so can put a state that dispersion binds, as it does a large adsorbed molecule, far too high. The methods' agreement is therefore also counted without it. A value “on a cluster” is a hybrid's on the slab, corrected to the named method on a cluster that is cut from it, and so isn't independent of that hybrid's."], "members": [{"member": "0, (*Si)(*SiH)₂SiF, bond to *Si (a back bond)", "r²SCAN+rVV10": 1.75, "CCSD(T) on a cluster": 2.05, "HSE06-D3(BJ)": 1.87, "rev-vdW-DF2": 1.69, "RPBE": 1.87, "ωB97M-V on a cluster": 1.89}, {"member": "0, (*Si)(*SiH)₂SiF, bond to *SiH (a chain bond)", "r²SCAN+rVV10": 1.81, "CCSD(T) on a cluster": 2.21, "HSE06-D3(BJ)": 2.03, "rev-vdW-DF2": 1.75, "RPBE": 1.94, "ωB97M-V on a cluster": 2.07}, {"member": "1, (*Si)(*SiH)SiF₂, bond to *Si (a back bond)", "note": "Its own record lists a doubt. Earlier steps pressed their atoms into a tight place, and the value includes the relief of any strain there.", "r²SCAN+rVV10": 1.23, "CCSD(T) on a cluster": 1.56, "HSE06-D3(BJ)": 1.38, "rev-vdW-DF2": 1.23, "RPBE": 1.38, "ωB97M-V on a cluster": 1.43}, {"member": "1, (*Si)(*SiH)SiF₂, bond to *SiH (a chain bond)", "note": "Earlier steps pressed their atoms into a tight place, and the value includes the relief of any strain there.", "r²SCAN+rVV10": 1.17, "CCSD(T) on a cluster": 1.6, "HSE06-D3(BJ)": 1.41, "rev-vdW-DF2": 1.19, "RPBE": 1.41, "ωB97M-V on a cluster": 1.47}, {"member": "2, (*Si)SiF₃, bond to *Si (a back bond)", "note": "Earlier steps left its group in a pit, and the value includes the relief of any strain there.", "r²SCAN+rVV10": 1.54, "CCSD(T) on a cluster": 1.91, "HSE06-D3(BJ)": 1.74, "rev-vdW-DF2": 1.56, "RPBE": 1.81, "ωB97M-V on a cluster": 1.78}], "agreement": {"margin": 0.03, "all methods but CCSD(T) on a cluster and RPBE and ωB97M-V on a cluster": {"on_each_member's_sign": {"agree": 5, "disagree": 0}, "on_each_pair's_order": {"agree": 9, "disagree": 0, "too_close_to_tell": 1}}, "all methods": {"on_each_member's_sign": {"agree": 5, "disagree": 0}, "on_each_pair's_order": {"agree": 9, "disagree": 1}}, "HSE06-D3(BJ) against r²SCAN+rVV10": {"on_each_member's_sign": {"agree": 5, "disagree": 0}, "on_each_pair's_order": {"agree": 9, "disagree": 0, "too_close_to_tell": 1}, "mean_difference": 0.186, "mean_absolute_difference_as_percent_of_the_mean_size": 12.4, "mean_absolute_difference_in_changes_between_members_as_percent_of_their_mean_size": 17.2}, "rev-vdW-DF2 against r²SCAN+rVV10": {"on_each_member's_sign": {"agree": 5, "disagree": 0}, "on_each_pair's_order": {"agree": 10, "disagree": 0}, "mean_difference": -0.016, "mean_absolute_difference_as_percent_of_the_mean_size": 2.1, "mean_absolute_difference_in_changes_between_members_as_percent_of_their_mean_size": 13.3}, "CCSD(T) on a cluster against r²SCAN+rVV10": {"on_each_member's_sign": {"agree": 5, "disagree": 0}, "on_each_pair's_order": {"agree": 9, "disagree": 1}, "mean_difference": 0.366, "mean_absolute_difference_as_percent_of_the_mean_size": 24.4, "mean_absolute_difference_in_changes_between_members_as_percent_of_their_mean_size": 18.3}, "RPBE against r²SCAN+rVV10": {"on_each_member's_sign": {"agree": 5, "disagree": 0}, "on_each_pair's_order": {"agree": 9, "disagree": 0, "too_close_to_tell": 1}, "mean_difference": 0.182, "mean_absolute_difference_as_percent_of_the_mean_size": 12.1, "mean_absolute_difference_in_changes_between_members_as_percent_of_their_mean_size": 22.8}, "ωB97M-V on a cluster against r²SCAN+rVV10": {"on_each_member's_sign": {"agree": 5, "disagree": 0}, "on_each_pair's_order": {"agree": 9, "disagree": 1}, "mean_difference": 0.228, "mean_absolute_difference_as_percent_of_the_mean_size": 15.2, "mean_absolute_difference_in_changes_between_members_as_percent_of_their_mean_size": 21.1}}}, {"quantity": "the saddle's energy from the gas, in eV", "methods_and_checks": ["Plane-wave PAW DFT on slabs in VASP 6.6.1, with no zero-point terms. A learned potential proposed the structures, r²SCAN+rVV10 converged them, and any other method is a single point on those. Where 17 saddles from the same search were set against experiments, mostly for small molecules on silicon and metals, r²SCAN+rVV10's energy from the gas was off by 0.38 eV on average (70% of their mean size), and too low in 16. Against seven measured activation energies of eliminations from silanes, halodisilanes and germanes in the gas, r²SCAN+rVV10 with zero-point terms was off by 0.18 eV on average (8%), and missed our mark on the changes between like reactions (0.28 eV off, or about 100% of their mean size). On those molecules ωB97M-V (7%) and CCSD(T) (5%) met our marks. The highest step of one atom's removal didn't predict the measured activation energies of eight whole etches of Si and SiO₂, and missed our mark. Three of those, all by halogens or their atoms, had a stage for which no path to a stable product was found, and the other five were off by 0.8 eV on average (about 80%). These checks, and any counts of repeated searches, are from calculations in our DFT code, another code. The quickest 26 of 28 steps that were searched afresh in both codes had the same sort of outcome, though in one a search found only a part of the path. Their r²SCAN+rVV10 barriers and other energies differed by a mean 0.018 eV (under 2%), and by at most 0.05 eV but for two reaction energies (0.13 and 0.28 eV), whose searches probably found different products. The other 2 weren't compared. RPBE has no dispersion term, so can put a state that dispersion binds, as it does a large adsorbed molecule, far too high. The methods' agreement is therefore also counted without it. A value “on a cluster” is a hybrid's on the slab, corrected to the named method on a cluster that is cut from it, and so isn't independent of that hybrid's."], "members": [{"member": "0, (*Si)(*SiH)₂SiF, bond to *Si (a back bond)", "r²SCAN+rVV10": 1.45, "CCSD(T) on a cluster": 1.79, "HSE06-D3(BJ)": 1.6, "rev-vdW-DF2": 1.42, "RPBE": 1.79, "ωB97M-V on a cluster": 1.63}, {"member": "0, (*Si)(*SiH)₂SiF, bond to *SiH (a chain bond)", "r²SCAN+rVV10": 1.51, "CCSD(T) on a cluster": 1.97, "HSE06-D3(BJ)": 1.76, "rev-vdW-DF2": 1.48, "RPBE": 1.85, "ωB97M-V on a cluster": 1.8}, {"member": "1, (*Si)(*SiH)SiF₂, bond to *Si (a back bond)", "note": "Its own record lists a doubt. Earlier steps pressed their atoms into a tight place, and the value includes the relief of any strain there.", "r²SCAN+rVV10": 0.93, "CCSD(T) on a cluster": 1.33, "HSE06-D3(BJ)": 1.13, "rev-vdW-DF2": 0.97, "RPBE": 1.31, "ωB97M-V on a cluster": 1.19}, {"member": "1, (*Si)(*SiH)SiF₂, bond to *SiH (a chain bond)", "note": "Earlier steps pressed their atoms into a tight place, and the value includes the relief of any strain there.", "r²SCAN+rVV10": 0.9, "CCSD(T) on a cluster": 1.37, "HSE06-D3(BJ)": 1.16, "rev-vdW-DF2": 0.94, "RPBE": 1.31, "ωB97M-V on a cluster": 1.23}, {"member": "2, (*Si)SiF₃, bond to *Si (a back bond)", "note": "Earlier steps left its group in a pit, and the value includes the relief of any strain there.", "r²SCAN+rVV10": 1.31, "CCSD(T) on a cluster": 1.74, "HSE06-D3(BJ)": 1.56, "rev-vdW-DF2": 1.36, "RPBE": 1.79, "ωB97M-V on a cluster": 1.6}], "agreement": {"margin": 0.03, "all methods but CCSD(T) on a cluster and RPBE and ωB97M-V on a cluster": {"on_each_member's_sign": {"agree": 5, "disagree": 0}, "on_each_pair's_order": {"agree": 9, "disagree": 0, "too_close_to_tell": 1}}, "all methods": {"on_each_member's_sign": {"agree": 5, "disagree": 0}, "on_each_pair's_order": {"agree": 8, "disagree": 0, "too_close_to_tell": 2}}, "HSE06-D3(BJ) against r²SCAN+rVV10": {"on_each_member's_sign": {"agree": 5, "disagree": 0}, "on_each_pair's_order": {"agree": 9, "disagree": 0, "too_close_to_tell": 1}, "mean_difference": 0.222, "mean_absolute_difference_as_percent_of_the_mean_size": 18.2, "mean_absolute_difference_in_changes_between_members_as_percent_of_their_mean_size": 15.5}, "rev-vdW-DF2 against r²SCAN+rVV10": {"on_each_member's_sign": {"agree": 5, "disagree": 0}, "on_each_pair's_order": {"agree": 9, "disagree": 0, "too_close_to_tell": 1}, "mean_difference": 0.014, "mean_absolute_difference_as_percent_of_the_mean_size": 3.1, "mean_absolute_difference_in_changes_between_members_as_percent_of_their_mean_size": 13.2}, "CCSD(T) on a cluster against r²SCAN+rVV10": {"on_each_member's_sign": {"agree": 5, "disagree": 0}, "on_each_pair's_order": {"agree": 9, "disagree": 0, "too_close_to_tell": 1}, "mean_difference": 0.42, "mean_absolute_difference_as_percent_of_the_mean_size": 34.4, "mean_absolute_difference_in_changes_between_members_as_percent_of_their_mean_size": 18.4}, "RPBE against r²SCAN+rVV10": {"on_each_member's_sign": {"agree": 5, "disagree": 0}, "on_each_pair's_order": {"agree": 8, "disagree": 0, "too_close_to_tell": 2}, "mean_difference": 0.39, "mean_absolute_difference_as_percent_of_the_mean_size": 32.0, "mean_absolute_difference_in_changes_between_members_as_percent_of_their_mean_size": 20.1}, "ωB97M-V on a cluster against r²SCAN+rVV10": {"on_each_member's_sign": {"agree": 5, "disagree": 0}, "on_each_pair's_order": {"agree": 8, "disagree": 0, "too_close_to_tell": 2}, "mean_difference": 0.27, "mean_absolute_difference_as_percent_of_the_mean_size": 22.1, "mean_absolute_difference_in_changes_between_members_as_percent_of_their_mean_size": 19.0}}}, {"quantity": "the adsorption energy, in eV", "methods_and_checks": ["Plane-wave PAW DFT on slabs in VASP 6.6.1, with no zero-point terms. A learned potential proposed the structures, r²SCAN+rVV10 converged them, and any other method is a single point on those. Where 17 saddles from the same search were set against experiments, mostly for small molecules on silicon and metals, r²SCAN+rVV10's energy from the gas was off by 0.38 eV on average (70% of their mean size), and too low in 16. Against seven measured activation energies of eliminations from silanes, halodisilanes and germanes in the gas, r²SCAN+rVV10 with zero-point terms was off by 0.18 eV on average (8%), and missed our mark on the changes between like reactions (0.28 eV off, or about 100% of their mean size). On those molecules ωB97M-V (7%) and CCSD(T) (5%) met our marks. The highest step of one atom's removal didn't predict the measured activation energies of eight whole etches of Si and SiO₂, and missed our mark. Three of those, all by halogens or their atoms, had a stage for which no path to a stable product was found, and the other five were off by 0.8 eV on average (about 80%). These checks, and any counts of repeated searches, are from calculations in our DFT code, another code. The quickest 26 of 28 steps that were searched afresh in both codes had the same sort of outcome, though in one a search found only a part of the path. Their r²SCAN+rVV10 barriers and other energies differed by a mean 0.018 eV (under 2%), and by at most 0.05 eV but for two reaction energies (0.13 and 0.28 eV), whose searches probably found different products. The other 2 weren't compared. RPBE has no dispersion term, so can put a state that dispersion binds, as it does a large adsorbed molecule, far too high. The methods' agreement is therefore also counted without it. A value “on a cluster” is a hybrid's on the slab, corrected to the named method on a cluster that is cut from it, and so isn't independent of that hybrid's."], "members": [{"member": "0, (*Si)(*SiH)₂SiF, bond to *Si (a back bond)", "r²SCAN+rVV10": -0.3, "CCSD(T) on a cluster": -0.25, "HSE06-D3(BJ)": -0.27, "rev-vdW-DF2": -0.27, "RPBE": -0.09, "ωB97M-V on a cluster": -0.26}, {"member": "0, (*Si)(*SiH)₂SiF, bond to *SiH (a chain bond)", "r²SCAN+rVV10": -0.3, "CCSD(T) on a cluster": -0.25, "HSE06-D3(BJ)": -0.26, "rev-vdW-DF2": -0.28, "RPBE": -0.09, "ωB97M-V on a cluster": -0.27}, {"member": "1, (*Si)(*SiH)SiF₂, bond to *Si (a back bond)", "note": "Its own record lists a doubt. Earlier steps pressed their atoms into a tight place, and the value includes the relief of any strain there.", "r²SCAN+rVV10": -0.3, "CCSD(T) on a cluster": -0.23, "HSE06-D3(BJ)": -0.25, "rev-vdW-DF2": -0.26, "RPBE": -0.07, "ωB97M-V on a cluster": -0.24}, {"member": "1, (*Si)(*SiH)SiF₂, bond to *SiH (a chain bond)", "note": "Earlier steps pressed their atoms into a tight place, and the value includes the relief of any strain there.", "r²SCAN+rVV10": -0.27, "CCSD(T) on a cluster": -0.23, "HSE06-D3(BJ)": -0.25, "rev-vdW-DF2": -0.25, "RPBE": -0.1, "ωB97M-V on a cluster": -0.24}, {"member": "2, (*Si)SiF₃, bond to *Si (a back bond)", "note": "Earlier steps left its group in a pit, and the value includes the relief of any strain there.", "r²SCAN+rVV10": -0.22, "CCSD(T) on a cluster": -0.17, "HSE06-D3(BJ)": -0.18, "rev-vdW-DF2": -0.19, "RPBE": -0.03, "ωB97M-V on a cluster": -0.18}], "agreement": {"margin": 0.03, "all methods but CCSD(T) on a cluster and RPBE and ωB97M-V on a cluster": {"on_each_member's_sign": {"agree": 5, "disagree": 0}, "on_each_pair's_order": {"agree": 4, "disagree": 0, "too_close_to_tell": 6}}, "all methods": {"on_each_member's_sign": {"agree": 4, "disagree": 0, "too_close_to_tell": 1}, "on_each_pair's_order": {"agree": 4, "disagree": 0, "too_close_to_tell": 6}}, "HSE06-D3(BJ) against r²SCAN+rVV10": {"on_each_member's_sign": {"agree": 5, "disagree": 0}, "on_each_pair's_order": {"agree": 4, "disagree": 0, "too_close_to_tell": 6}, "mean_difference": 0.036, "mean_absolute_difference_as_percent_of_the_mean_size": 12.9, "mean_absolute_difference_in_changes_between_members_as_percent_of_their_mean_size": 36.8}, "rev-vdW-DF2 against r²SCAN+rVV10": {"on_each_member's_sign": {"agree": 5, "disagree": 0}, "on_each_pair's_order": {"agree": 4, "disagree": 0, "too_close_to_tell": 6}, "mean_difference": 0.028, "mean_absolute_difference_as_percent_of_the_mean_size": 10.1, "mean_absolute_difference_in_changes_between_members_as_percent_of_their_mean_size": 26.3}, "CCSD(T) on a cluster against r²SCAN+rVV10": {"on_each_member's_sign": {"agree": 5, "disagree": 0}, "on_each_pair's_order": {"agree": 4, "disagree": 0, "too_close_to_tell": 6}, "mean_difference": 0.052, "mean_absolute_difference_as_percent_of_the_mean_size": 18.7, "mean_absolute_difference_in_changes_between_members_as_percent_of_their_mean_size": 31.6}, "RPBE against r²SCAN+rVV10": {"on_each_member's_sign": {"agree": 4, "disagree": 0, "too_close_to_tell": 1}, "on_each_pair's_order": {"agree": 4, "disagree": 0, "too_close_to_tell": 6}, "mean_difference": 0.202, "mean_absolute_difference_as_percent_of_the_mean_size": 72.7, "mean_absolute_difference_in_changes_between_members_as_percent_of_their_mean_size": 73.7}, "ωB97M-V on a cluster against r²SCAN+rVV10": {"on_each_member's_sign": {"agree": 5, "disagree": 0}, "on_each_pair's_order": {"agree": 4, "disagree": 0, "too_close_to_tell": 6}, "mean_difference": 0.04, "mean_absolute_difference_as_percent_of_the_mean_size": 14.4, "mean_absolute_difference_in_changes_between_members_as_percent_of_their_mean_size": 36.8}}}, {"quantity": "the reaction energy, in eV", "methods_and_checks": ["Plane-wave PAW DFT on slabs in VASP 6.6.1, with no zero-point terms. A learned potential proposed the structures, r²SCAN+rVV10 converged them, and any other method is a single point on those. Where 17 saddles from the same search were set against experiments, mostly for small molecules on silicon and metals, r²SCAN+rVV10's energy from the gas was off by 0.38 eV on average (70% of their mean size), and too low in 16. Against seven measured activation energies of eliminations from silanes, halodisilanes and germanes in the gas, r²SCAN+rVV10 with zero-point terms was off by 0.18 eV on average (8%), and missed our mark on the changes between like reactions (0.28 eV off, or about 100% of their mean size). On those molecules ωB97M-V (7%) and CCSD(T) (5%) met our marks. The highest step of one atom's removal didn't predict the measured activation energies of eight whole etches of Si and SiO₂, and missed our mark. Three of those, all by halogens or their atoms, had a stage for which no path to a stable product was found, and the other five were off by 0.8 eV on average (about 80%). These checks, and any counts of repeated searches, are from calculations in our DFT code, another code. The quickest 26 of 28 steps that were searched afresh in both codes had the same sort of outcome, though in one a search found only a part of the path. Their r²SCAN+rVV10 barriers and other energies differed by a mean 0.018 eV (under 2%), and by at most 0.05 eV but for two reaction energies (0.13 and 0.28 eV), whose searches probably found different products. The other 2 weren't compared. RPBE has no dispersion term, so can put a state that dispersion binds, as it does a large adsorbed molecule, far too high. The methods' agreement is therefore also counted without it. A value “on a cluster” is a hybrid's on the slab, corrected to the named method on a cluster that is cut from it, and so isn't independent of that hybrid's."], "members": [{"member": "0, (*Si)(*SiH)₂SiF, bond to *Si (a back bond)", "r²SCAN+rVV10": -1.01, "CCSD(T) on a cluster": -0.94, "HSE06-D3(BJ)": -0.78, "rev-vdW-DF2": -0.89, "RPBE": -0.66, "ωB97M-V on a cluster": -1.01}, {"member": "0, (*Si)(*SiH)₂SiF, bond to *SiH (a chain bond)", "r²SCAN+rVV10": -0.42, "CCSD(T) on a cluster": -0.33, "HSE06-D3(BJ)": -0.23, "rev-vdW-DF2": -0.27, "RPBE": 0.25, "ωB97M-V on a cluster": -0.43}, {"member": "1, (*Si)(*SiH)SiF₂, bond to *Si (a back bond)", "note": "Its own record lists a doubt. Earlier steps pressed their atoms into a tight place, and the value includes the relief of any strain there.", "r²SCAN+rVV10": -1.98, "CCSD(T) on a cluster": -2.03, "HSE06-D3(BJ)": -1.75, "rev-vdW-DF2": -1.81, "RPBE": -1.85, "ωB97M-V on a cluster": -2.03}, {"member": "1, (*Si)(*SiH)SiF₂, bond to *SiH (a chain bond)", "note": "Earlier steps pressed their atoms into a tight place, and the value includes the relief of any strain there. It's to the lowest product found. The path's own is -0.77 eV in r²SCAN+rVV10.", "r²SCAN+rVV10": -0.92, "HSE06-D3(BJ)": -0.7, "rev-vdW-DF2": -0.71, "RPBE": -0.17}, {"member": "2, (*Si)SiF₃, bond to *Si (a back bond)", "note": "Earlier steps left its group in a pit, and the value includes the relief of any strain there.", "r²SCAN+rVV10": -2.59, "CCSD(T) on a cluster": -2.65, "HSE06-D3(BJ)": -2.37, "rev-vdW-DF2": -2.44, "RPBE": -3.29, "ωB97M-V on a cluster": -2.59}], "agreement": {"margin": 0.03, "all methods but CCSD(T) on a cluster and RPBE and ωB97M-V on a cluster": {"on_each_member's_sign": {"agree": 5, "disagree": 0}, "on_each_pair's_order": {"agree": 10, "disagree": 0}}, "all methods": {"on_each_member's_sign": {"agree": 4, "disagree": 1}, "on_each_pair's_order": {"agree": 10, "disagree": 0}}, "HSE06-D3(BJ) against r²SCAN+rVV10": {"on_each_member's_sign": {"agree": 5, "disagree": 0}, "on_each_pair's_order": {"agree": 10, "disagree": 0}, "mean_difference": 0.218, "mean_absolute_difference_as_percent_of_the_mean_size": 15.8, "mean_absolute_difference_in_changes_between_members_as_percent_of_their_mean_size": 1.7}, "rev-vdW-DF2 against r²SCAN+rVV10": {"on_each_member's_sign": {"agree": 5, "disagree": 0}, "on_each_pair's_order": {"agree": 10, "disagree": 0}, "mean_difference": 0.16, "mean_absolute_difference_as_percent_of_the_mean_size": 11.6, "mean_absolute_difference_in_changes_between_members_as_percent_of_their_mean_size": 3.7}, "RPBE against r²SCAN+rVV10": {"on_each_member's_sign": {"agree": 4, "disagree": 1}, "on_each_pair's_order": {"agree": 10, "disagree": 0}, "mean_difference": 0.24, "mean_absolute_difference_as_percent_of_the_mean_size": 37.6, "mean_absolute_difference_in_changes_between_members_as_percent_of_their_mean_size": 63.7}, "CCSD(T) on a cluster against r²SCAN+rVV10": {"on_each_member's_sign": {"agree": 4, "disagree": 0}, "on_each_pair's_order": {"agree": 6, "disagree": 0}, "mean_difference": 0.0125, "mean_absolute_difference_as_percent_of_the_mean_size": 4.5, "mean_absolute_difference_in_changes_between_members_as_percent_of_their_mean_size": 7.6}, "ωB97M-V on a cluster against r²SCAN+rVV10": {"on_each_member's_sign": {"agree": 4, "disagree": 0}, "on_each_pair's_order": {"agree": 6, "disagree": 0}, "mean_difference": -0.015, "mean_absolute_difference_as_percent_of_the_mean_size": 1.0, "mean_absolute_difference_in_changes_between_members_as_percent_of_their_mean_size": 2.1}}}]}